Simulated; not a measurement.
{"film": "Ir", "face": "Ir(211)", "precursor": "Ir(acac)3", "co_reactants": ["CH3OH"], "abbreviations": {"Hacac": "acetylacetone (enol), C5H8O2", "acac": "acetylacetonate, C5H7O2"}, "about": "A calculated cycle of thermal atomic layer deposition (ALD), in growth on one face of the film itself, so it says nothing of nucleation on another material. Its values are calculated, and use a measurement only where they say so. The precursor and the process may never have been tried, and volatility wasn't calculated. * marks an adsorbed species, (g) a gas and (s) a solid. Formulas show which atoms are joined, and no multiple bonds.", "caveat": "In rev-vdW-DF2's tests of this slab with Cl, CO and an adatom, a finer k-mesh than the energies' moved an energy of adsorption by up to 0.008 eV (0.4%), a wider cell (where the site was the same) by 0.009 eV (0.5%), and more held layers by 0.02 eV (1.2%), where the percentages are of those energies' mean size.", "series": ["Thermal ALD on Ir(211) with CH3OH, in which the metal's precursor changes", "Thermal ALD on Ir(211) from Ir(acac)3, in which the co-reactant changes", "Thermal ALD from Ir(acac)3 and CH3OH, in which the film or its face changes"], "conditions": "Ir(acac)3 at 10 Pa for 2 s, then CH3OH at 100 Pa for 10 s, each followed by 5 s in vacuum.", "method": {"slab": "The slab was cut from the crystal at rev-vdW-DF2's lattice (a = 3.859 Å), and is 8.5 Å thick, with its lowest 50% of atoms held. It has (111) terraces three atoms wide, between (100) steps.", "dft": "Plane-wave PAW DFT in our DFT code. Each adsorbed fragment and each step was calculated alone on a slab about 11 to 14 Å wide. Learned potentials proposed poses and paths, and rev-vdW-DF2 gave the structures and the adsorbates' harmonic vibrations. r²SCAN+rVV10, optB88-vdW and RPBE are single points on those. optB88-vdW is close kin to rev-vdW-DF2, so their agreement shows little. RPBE has no dispersion, and can leave a molecule unbound on those structures, which acts as a false barrier to its landing, so its kinetics means little for bulky precursors.", "network": "The steps were listed by rule: the loss of each ligand, the scissions of small fragments, chosen transfers of H and of ligands, and the ways to volatile products. A step outside that list may be faster. A metal complex or silane that any of our cycles doses is taken only in the pose in which it lands, even where a step makes it on the face. Some have a form that is lower by 0.2 to about 2 eV, so such a step can be far too slow. A larger ligand breaks down only by the one or two routes that a rough search with the learned potential PET-MAD found easiest, and takes H in one order. That choice matters: for one Ru precursor, adding other cycles' carbon fragments cut the growth 7 to 600 times, and the precursor's own deposition thousands of times.", "rates": "Harmonic transition-state theory, on the adsorbates' own modes less a saddle's lowest, with those under 50 cm⁻¹ raised to that, and ideal gases with their full entropy. There's no tunnelling, and equivalent paths count once. Diffusion and a molecule's landing in its adsorbed state are assumed to have no barrier. An atom joins or leaves a solid, with no barrier, as a bare adatom. On a flat face a lone one usually lies well above the solid, so the last ligand may leave more easily at a real step or island. A metal atom can also do so with one of the face's O, as at a kink, and in a further run with one halogen. Either can give etching, which may or may not be real. Where DFT's layers of a compound film's own elements, or of Al or Zn, gather into islands, atoms also pass straight between those and the solids, which can speed etching as well as growth, though a step's values are a lone adatom's. Other atoms first have to leave theirs.", "simulation": "Our own mean-field rate equations, with 15 sites a nm² and nothing fitted to measurements, ran from the clean face for up to 100 cycles. Residues can go on building up for thousands, so even a growth that isn't marked as still changing may later fall, or stop. By-products never return, one with a metal, Si or B but no C or H leaves no faster than its vapour pressure in that functional allows (where it isn't also a reactant, and the calculated solids and 100 Pa of O2 can make it up; RPBE's is often many powers of ten above the others', and can give false etching), and the face keeps its structure. In a cycle, residues stay on top and block the face, and a solid that their chemical potentials favour is only noted. The precursor was also run by itself, on the steps that all its cycles on this face share, and once more with its metal's carbides, nitrides, oxides and phosphides free to grow and one atomic layer of the film within reach. Any carbon of its own can also become graphite, with no barrier, in a third such run, and in no other. In those three its own O, and its N except on a nitride, are crowded as its other fragments are. No other solid has a surface of its own, so the model can miss the growth of an oxide that ends a real window. The cycles ended sooner only where they repeated exactly, or were very slow to integrate. Any others are marked as still changing if their deposit varied by over 5% plus 0.005 atoms a nm² in the last 30, unless they swing. A swing's mean can depend on the time steps. Bare foreign adatoms that are under 1e-20 a site name no solid, unless the face also holds islands of them, or bare carbon chains.", "crowding": "A fragment's binding weakens as in DFT's layers of it, or of one with the same two or more atoms other than H, and steeply beyond the densest, which a small cell can make too sharp for a large ligand. Any other, and NH3, is raised by the layer's spreading pressure times its van der Waals footprint, and if it's volatile by at most its binding. Any attraction in DFT's layers is left out, unless single atoms gather into islands. A gas with a calculated vapour pressure counts as volatile above 1e-4 Pa, a sharp switch that can itself start or stop the growth. Only this cycle's own layers lend their curves, so another cycle on this face may crowd the same fragment differently. A molecule that may lie on top of the layer takes almost no room, so one that evaporates slowly can pile up past a layer. A metal complex's saddle is raised as its reactants are, and any other by the mean of its two sides. There are no hydrogen bonds between unlike species, so NH3 and H2O are hindered too much. In 5678 of our rev-vdW-DF2 calculations of a fragment or a saddle in a layer of another, made after this rule was chosen, the mean rise was 0.52 eV, and 0.80 eV by this rule, whose mean error was 0.50 eV (77% of the rises' mean size). 40% of those layers were of O, CO, Cl or F, and 75% on pure metals. A full layer can jam, since a step's products need their whole size in it, which can give a false lack of growth. Growth can be very sensitive to those sizes: making one residue 7% smaller cut one cycle's a hundredfold, and giving fragments that differ only in H their own sizes, in place of one, moved some onsets by over 200 K, in several functionals alike. The model also assumes that H crowds only H, that bare metal atoms crowd only each other, that a co-reactant's own O, N, halogen, Si, B, Al or Zn species crowd only each other (but for O beside a halide or oxide precursor), and that all the rest crowd each other. In DFT's layers those groups do crowd each other. The assumption stands in for a real layer's defects and for reactions on top of it, so the groups' amounts can add up to more than a real face holds. One further run has a single group. Where a layer was calculated in two cells, and its lone fragment binds more strongly in the wider one than in the narrower, that gain is left out, as is any smaller repulsion."}, "checks_against_measurements": ["This model missed our pass mark against published processes (70% of each outcome right, and temperatures within 50 K, better than guessing their median and 75% in order). So did an earlier version, whose cases guided its changes. It ran at its own doses, on flat faces, and is fitted to no case, but wasn't built blind to any. Growth counted, self-limited or not, at any temperature that the paper tried, unless one foreign solid stayed favoured. The figures are rev-vdW-DF2's. Its new cases are too few for a pass. Of 6 processes that grew the metal, it grew it in 3, but all of those are just old cases with one more dose. In 6 that grew an oxide or a nitride, it grew no metal, but nothing else either. For 7 precursors, its temperatures of decomposition were a mean 219 K from the published ones (42% of the absolute temperature; +162 K with its sign), or 120 K (23%; +40 K) if their carbon can become graphite, against 85 K for guessing their median. Many of the published ones are only upper bounds, and one is disputed. On the old cases, which are no test of the changes, it grew the metal in 19 of the 24 that did (RPBE in 4, and rev-vdW-DF2 in 2 if every adsorbate crowds every other), and wrongly in 3 of the 11 that didn't. It was off by 78 K (16%; +58 K) in 18 lowest reported temperatures of growth, against 47 K for guessing, and by 267 K (50%; +255 K) in 8 of decomposition, or 126 K (24%; +37 K) with graphite, against 86 K. Temperatures outside 50 to 650 °C count as those ends, and without graphite 9 of the 15 precursors didn't decompose below 650 °C. Most of the processes that grew the metal burn the ligands of Ru, Rh or Ir, and none confirms the model's growth from a chloride, or of a silicide or an aluminide.", "Against the tabulated enthalpies of 26 whole reactions of 12 precursors (halides, carbonyls and RuO₄), for each molecule of precursor, the mean absolute error was 1.57 eV (47% of the mean size) in rev-vdW-DF2, 1.59 (47%) in r²SCAN+rVV10, 1.94 (57%) in optB88-vdW and 1.76 (52%) in RPBE. Every one was too far uphill in every method, so the methods' spread doesn't show this error. VASP repeated three of them in all but RPBE, and was a further 0.05 to 0.36 eV uphill (2% to 13% of the error). In rev-vdW-DF2, 93 differences between them of over 0.3 eV (5.1 on average) were 15% off, and 95% had the right sign. So rev-vdW-DF2 missed our pass mark (0.5 eV and 15%). For 3 that burn two precursors' ligands, the mean absolute error was 5.53 eV (8.9% of the mean size) in rev-vdW-DF2, 4.46 (7.1%) in r²SCAN+rVV10, 5.67 (9.1%) in optB88-vdW and 4.88 (7.8%) in RPBE. So rev-vdW-DF2 missed our pass mark (the same).", "Against 15 barriers of small molecules on Ru, Rh, Ir and NiAl, derived from measurements (three are those of functionals that match molecular beams, one of them RPBE), the mean absolute error was 0.41 eV (46% of the mean size) in rev-vdW-DF2, 0.50 (55%) in r²SCAN+rVV10, 0.35 (39%) in optB88-vdW and 0.16 (18%) in RPBE. On average rev-vdW-DF2 put the 7 from the gas 0.56 eV (77%) too low, the 5 splittings on the surface 0.29 eV (31%) too low and the 3 recombinations 0.28 eV (22%) too high. In rev-vdW-DF2, 29 differences between them of over 0.2 eV (0.87 on average) were 58% off, and 86% had the right sign. So rev-vdW-DF2 missed our pass mark (0.2 eV and 25%, with differences under 50% off and 85% right in sign). RPBE met it. Trends between faces are barely tested. No measured case had a halogen, a precursor or a large ligand, or was on Mo or a silicide.", "Against 9 binding energies of H, O and small molecules on Ru, Rh and Ir, derived from measurements, the mean absolute error was 0.33 eV (29% of the mean size) in rev-vdW-DF2, 0.49 (43%) in r²SCAN+rVV10, 0.33 (29%) in optB88-vdW and 0.29 (25%) in RPBE. In rev-vdW-DF2, all of them were too strong. RPBE's error is mostly that of NH₃ and two alkanes, which it binds too weakly or not at all. In rev-vdW-DF2, 7 differences between them of over 0.2 eV (0.61 on average) were 25% off, and 100% had the right sign. So rev-vdW-DF2 missed our pass mark (0.2 eV and 25%, with differences under 50% off and 85% right in sign). Trends between faces are barely tested. No measured case had a halogen, a precursor or a large ligand, or was on Mo or a compound."], "this_network": {"fragments": 59, "steps": {"with a saddle": 86, "with no saddle on their lowest proposed path": 2, "with an estimated top": 1}, "layers": 11}, "how_steps_are_given": "Each functional's list is the reaction energy and the barrier (electronic, in eV), and log10 of the rate constant per second at 200, 300 and 400 °C. All are for the bare face, and count from reactants that lie apart, so crowding changes them. A rate is the constant times each reactant's coverage, and a landing's is for one site at its dose's pressure. The bonds and the prefactor are rev-vdW-DF2's, and the prefactor goes with the electronic barrier at 300 °C. The lists of fastest steps rank only scissions, chosen transfers and desorption, and not additions or most other reverse steps, which may be faster.", "cycle": {"simulation": "rev-vdW-DF2's at 400 °C", "outcome": "no growth of Ir, with solid C favoured", "route": "A closed route for one unit of film, which doesn't run at any useful rate. It's pieced together from the commonest steps in any of that simulation's cycles, with a preference for taking up a co-reactant and for ordinary by-products.", "net": {"reaction": "Ir(acac)3(g) + 5/4 CH3OH(g) → Ir(s) + 4 CH3CHO(g) + 5/2 C2H4(g) + 13/4 CO(g)", "electronic energy, and free energy at 200, 300 and 400 °C with each gas at 1 bar, in eV": {"rev-vdW-DF2": [6.28, -0.56, -1.82, -3.07], "r²SCAN+rVV10": [7.08, 0.25, -1.01, -2.27], "optB88-vdW": [6.18, -0.66, -1.92, -3.17], "RPBE": [3.89, -2.95, -4.21, -5.46]}, "agreement": "The functionals agree on the sign at 300 °C, where they differ by up to 3.20 eV, or 143% of its mean size.", "by_other_methods": {"about": "Enthalpy at 298 K, partly from measurement. The gases and the solid's free atoms are in each method, in Gaussians, with rev-vdW-DF2's vibrations. The atoms condense by their elements' measured enthalpies of sublimation (CRC Handbook, 2000), and a compound forms from its elements in rev-vdW-DF2. It has no spin–orbit coupling, whose lowering of a heavy atom would put deposition further downhill. No rate or simulation uses it. Against the tabulated enthalpies of 12 reductions of gaseous halides and oxides by H₂, the mean absolute error was 0.46 eV (20% of the mean size) in ωB97M-V, 0.55 (23%) in ωB97M(2) and 0.35 (15%) in CCSD(T). So ωB97M-V missed our pass mark (0.5 eV and 15%). On the 26 reactions by which the slabs' methods were checked, the mean absolute error was 0.72 eV (21% of the mean size) in ωB97M-V, 0.85 (25%) in ωB97M(2) and 0.32 (9.4%) in CCSD(T). On the 3 that burn ligands, the mean absolute error was 1.68 eV (2.7% of the mean size) in ωB97M-V, 1.68 (2.7%) in ωB97M(2) and 0.32 (2.1%) in CCSD(T) (on the 1 that gave a value). No scored case had Rh or Ir.", "enthalpy_at_25_°C_eV": {"ωB97M-V": 4.53, "ωB97M(2)": 5.04}}}, "doses": [{"dose": "Ir(acac)3", "sum": "Ir(acac)3(g) → Ir(s) + 4 CH3CHO(g) + 5/4 C2H4(g) + 2 CO(g) + 5/4 C2*", "steps": [{"step": "Ir(acac)3(g) → Ir(acac)3*", "rev-vdW-DF2": [-3.22, 0.0, 3.6, 3.5, 3.5], "r²SCAN+rVV10": [-3.99, 0.0, 3.6, 3.5, 3.5], "optB88-vdW": [-3.32, 0.0, 3.6, 3.5, 3.5], "RPBE": [-0.34, 0.0, -1.5, -2.0, -2.4]}, {"step": "Ir(acac)3* → Ir(CH3C(O)CC(CH3)O)(acac)2* + H*", "rev-vdW-DF2": [-1.62, 0.65, 6.8, 7.7, 8.3], "r²SCAN+rVV10": [-1.89, 0.43, 9.2, 9.6, 10.0], "optB88-vdW": [-1.47, 0.77, 5.5, 6.7, 7.4], "RPBE": [-0.4, 1.73, -4.7, -1.8, 0.3], "bonds_at_the_saddle": "C–H 1.43 Å", "log10_prefactor": 13.4}, {"step": "Ir(CH3C(O)CC(CH3)O)(acac)2* → Ir(acac)2* + CH3C(O)CC(CH3)O*", "rev-vdW-DF2": [-2.15, 0.33, 10.1, 10.6, 10.9], "r²SCAN+rVV10": [-2.28, 0.32, 10.2, 10.7, 11.0], "optB88-vdW": [-1.93, 0.43, 9.0, 9.7, 10.2], "RPBE": [-2.61, 0.32, 10.1, 10.6, 11.0], "bonds_at_the_saddle": "Ir–O 3.10 Å", "log10_prefactor": 13.5}, {"step": "Ir(acac)2* → Ir(acac)* + acac*", "rev-vdW-DF2": [-0.45, 0.56, 7.2, 8.2, 9.0], "r²SCAN+rVV10": [-0.45, 0.6, 6.7, 7.8, 8.6], "optB88-vdW": [-0.4, 0.45, 8.3, 9.2, 9.8], "RPBE": [-0.79, 0.57, 7.0, 8.1, 8.8], "bonds_at_the_saddle": "Ir–O 3.47 Å", "log10_prefactor": 13.1}, {"step": "Ir(acac)* → Ir* + acac*", "rev-vdW-DF2": [-0.15, 0.61, 6.4, 7.6, 8.4], "r²SCAN+rVV10": [-0.11, 0.69, 5.6, 6.9, 7.8], "optB88-vdW": [-0.15, 0.56, 7.0, 8.0, 8.8], "RPBE": [-0.21, 0.55, 7.0, 8.1, 8.8], "bonds_at_the_saddle": "Ir–O 4.06 Å", "log10_prefactor": 12.9}, {"step": "acac* → CH3C(CH)O* + CH3CO*", "times": "2", "rev-vdW-DF2": [-0.55, 0.65, 6.5, 7.7, 8.5], "r²SCAN+rVV10": [-0.6, 0.68, 6.2, 7.4, 8.3], "optB88-vdW": [-0.56, 0.64, 6.7, 7.8, 8.6], "RPBE": [-0.72, 0.66, 6.5, 7.6, 8.5], "bonds_at_the_saddle": "C–C 2.10 Å", "log10_prefactor": 13.4}, {"step": "CH3C(O)CC(CH3)O* → CH3C(O)CC(CH2)O* + H*", "rev-vdW-DF2": [-0.12, 0.86, 4.5, 5.8, 6.7], "r²SCAN+rVV10": [-0.32, 0.89, 4.1, 5.5, 6.5], "optB88-vdW": [0.01, 0.89, 4.2, 5.6, 6.6], "RPBE": [0.61, 1.15, 1.4, 3.2, 4.6], "bonds_at_the_saddle": "C–H 1.93 Å", "log10_prefactor": 13.4}, {"step": "CH3C(O)CC(CH2)O* → CH3C(O)CC(CH)O* + H*", "rev-vdW-DF2": [-0.3, 0.63, 7.4, 8.3, 9.0], "r²SCAN+rVV10": [-0.48, 0.54, 8.4, 9.1, 9.7], "optB88-vdW": [-0.16, 0.77, 5.9, 7.1, 8.0], "RPBE": [-0.13, 0.81, 5.5, 6.8, 7.7], "bonds_at_the_saddle": "C–H 1.43 Å", "log10_prefactor": 13.9}, {"step": "CH3C(O)CC(CH)O* → CH2C(O)CC(CH)O* + H*", "rev-vdW-DF2": [-0.44, 0.71, 6.0, 7.1, 7.9], "r²SCAN+rVV10": [-0.49, 0.65, 6.6, 7.6, 8.3], "optB88-vdW": [-0.41, 0.79, 5.1, 6.3, 7.2], "RPBE": [-0.4, 0.91, 3.8, 5.3, 6.3], "bonds_at_the_saddle": "C–H 1.37 Å", "log10_prefactor": 13.3}, {"step": "CH2C(O)CC(CH)O* → CH2C(O)CCO* + CH*", "rev-vdW-DF2": [-0.09, 1.33, 0.4, 2.8, 4.5], "r²SCAN+rVV10": [-0.07, 1.38, -0.2, 2.3, 4.1], "optB88-vdW": [-0.05, 1.35, 0.2, 2.6, 4.3], "RPBE": [-0.26, 1.31, 0.6, 3.0, 4.6], "bonds_at_the_saddle": "C–C 2.25 Å", "log10_prefactor": 14.5}, {"step": "CH2C(O)CCO* → CHC(O)CCO* + H*", "rev-vdW-DF2": [-0.11, 0.64, 8.2, 9.2, 9.9], "r²SCAN+rVV10": [-0.22, 0.67, 7.8, 8.9, 9.6], "optB88-vdW": [-0.02, 0.67, 7.8, 8.9, 9.6], "RPBE": [-0.21, 0.47, 10.0, 10.7, 11.2], "bonds_at_the_saddle": "C–H 1.48 Å", "log10_prefactor": 14.8}, {"step": "CHC(O)CCO* → CHC(C)O* + CO*", "rev-vdW-DF2": [-1.73, 0.51, 8.3, 9.2, 9.9], "r²SCAN+rVV10": [-1.87, 0.59, 7.5, 8.5, 9.3], "optB88-vdW": [-1.75, 0.46, 8.8, 9.6, 10.2], "RPBE": [-2.02, 0.45, 9.0, 9.8, 10.3], "bonds_at_the_saddle": "C–C 1.93 Å", "log10_prefactor": 13.7}, {"step": "CH3C(CH)O* → CH3CO* + CH*", "times": "2", "rev-vdW-DF2": [-0.5, 1.0, 2.5, 4.3, 5.5], "r²SCAN+rVV10": [-0.59, 1.05, 2.0, 3.9, 5.2], "optB88-vdW": [-0.44, 1.09, 1.6, 3.5, 4.9], "RPBE": [-0.51, 1.11, 1.4, 3.4, 4.7], "bonds_at_the_saddle": "C–C 1.78 Å", "log10_prefactor": 13.1}, {"step": "CHC(C)O* → CCO* + CH*", "rev-vdW-DF2": [-0.02, 0.92, 4.3, 5.9, 7.1], "r²SCAN+rVV10": [-0.06, 0.97, 3.8, 5.5, 6.7], "optB88-vdW": [0.04, 0.9, 4.4, 6.1, 7.2], "RPBE": [0.0, 0.91, 4.3, 5.9, 7.1], "bonds_at_the_saddle": "C–C 2.20 Å", "log10_prefactor": 14.0}, {"step": "CCO* → CO* + C*", "rev-vdW-DF2": [-1.06, 0.35, 9.6, 10.2, 10.7], "r²SCAN+rVV10": [-1.23, 0.32, 9.9, 10.5, 10.9], "optB88-vdW": [-1.14, 0.31, 10.0, 10.6, 11.0], "RPBE": [-1.28, 0.14, 11.8, 12.0, 12.2], "bonds_at_the_saddle": "C–C 1.76 Å", "log10_prefactor": 13.3}, {"step": "CO* → CO(g)", "times": "2", "rev-vdW-DF2": [2.45, 2.45, -9.7, -5.3, -2.3], "r²SCAN+rVV10": [2.71, 2.71, -12.5, -7.6, -4.2], "optB88-vdW": [2.4, 2.4, -9.1, -4.8, -1.9], "RPBE": [2.14, 2.14, -6.4, -2.6, 0.1], "log10_prefactor": 16.2}, {"step": "CH* → C* + H*", "times": "4", "rev-vdW-DF2": [0.05, 0.94, 4.4, 6.0, 7.1], "r²SCAN+rVV10": [-0.08, 0.89, 4.9, 6.4, 7.4], "optB88-vdW": [0.09, 0.99, 3.9, 5.5, 6.7], "RPBE": [0.12, 0.99, 3.9, 5.5, 6.7], "bonds_at_the_saddle": "C–H 1.51 Å", "log10_prefactor": 14.2}, {"step": "CH3CO* + H* → CH3CHO*", "times": "4", "rev-vdW-DF2": [0.81, 0.84, 2.8, 4.4, 5.6], "r²SCAN+rVV10": [0.93, 0.93, 1.5, 3.5, 4.9], "optB88-vdW": [0.77, 0.83, 2.9, 4.5, 5.7], "RPBE": [0.88, 0.93, 1.8, 3.6, 4.9], "bonds_at_the_saddle": "C–H 1.18 Å", "log10_prefactor": 11.8}, {"step": "CH3CHO* → CH3CHO(g)", "times": "4", "rev-vdW-DF2": [1.67, 1.67, 0.5, 3.4, 5.5], "r²SCAN+rVV10": [1.92, 1.92, -2.3, 1.2, 3.5], "optB88-vdW": [1.65, 1.65, 0.7, 3.6, 5.6], "RPBE": [0.84, 0.84, 9.2, 10.7, 11.6], "log10_prefactor": 18.1}, {"step": "2 C* → C2*", "times": "5/2", "rev-vdW-DF2": [-0.08, 1.4, -1.5, 1.1, 2.9], "r²SCAN+rVV10": [0.02, 1.51, -2.7, 0.1, 2.1], "optB88-vdW": [-0.02, 1.4, -1.5, 1.1, 2.9], "RPBE": [0.0, 1.43, -1.9, 0.8, 2.6], "bonds_at_the_saddle": "C–C 2.25 Å", "log10_prefactor": 13.4}, {"step": "C2* + H* → CHC*", "times": "5/4", "rev-vdW-DF2": [-0.2, 0.87, 3.8, 5.4, 6.6], "r²SCAN+rVV10": [-0.09, 0.95, 2.9, 4.7, 6.0], "optB88-vdW": [-0.26, 0.87, 3.8, 5.4, 6.6], "RPBE": [-0.26, 0.87, 3.8, 5.4, 6.6], "bonds_at_the_saddle": "C–H 1.53 Å", "log10_prefactor": 13.1}, {"step": "CHC* + H* → CH2C*", "times": "5/4", "rev-vdW-DF2": [0.62, 0.89, 3.4, 5.1, 6.3], "r²SCAN+rVV10": [0.75, 0.96, 2.7, 4.5, 5.8], "optB88-vdW": [0.48, 0.89, 3.4, 5.1, 6.3], "RPBE": [0.38, 0.88, 3.5, 5.1, 6.3], "bonds_at_the_saddle": "C–H 1.44 Å", "log10_prefactor": 12.9}, {"step": "CH2C* + H* → CH2CH*", "times": "5/4", "rev-vdW-DF2": [0.17, 0.72, 5.3, 6.7, 7.6], "r²SCAN+rVV10": [0.26, 0.78, 4.6, 6.1, 7.1], "optB88-vdW": [0.08, 0.72, 5.3, 6.6, 7.6], "RPBE": [0.07, 0.78, 4.7, 6.1, 7.2], "bonds_at_the_saddle": "C–H 1.36 Å", "log10_prefactor": 13.0}, {"step": "CH2CH* + H* → C2H4*", "times": "5/4", "rev-vdW-DF2": [0.37, 0.64, 6.0, 7.3, 8.1], "r²SCAN+rVV10": [0.5, 0.7, 5.4, 6.8, 7.7], "optB88-vdW": [0.31, 0.65, 5.9, 7.1, 8.0], "RPBE": [0.34, 0.64, 6.0, 7.2, 8.1], "bonds_at_the_saddle": "C–H 1.53 Å", "log10_prefactor": 12.9}, {"step": "C2H4* → C2H4(g)", "times": "5/4", "rev-vdW-DF2": [2.01, 2.01, -4.3, -0.7, 1.8], "r²SCAN+rVV10": [2.26, 2.26, -7.0, -2.9, -0.1], "optB88-vdW": [1.94, 1.94, -3.6, -0.1, 2.3], "RPBE": [1.32, 1.32, 3.0, 5.3, 7.0], "log10_prefactor": 17.0}, {"step": "Ir* → Ir(s)", "reaction_energy_eV": {"rev-vdW-DF2": -0.52, "r²SCAN+rVV10": -0.51, "optB88-vdW": -0.49, "RPBE": -0.47}}]}, {"dose": "CH3OH", "sum": "5/4 CH3OH(g) + 5/4 C2* → 5/4 C2H4(g) + 5/4 CO(g)", "steps": [{"step": "CH3OH(g) → CH3OH*", "times": "5/4", "rev-vdW-DF2": [-0.92, 0.0, 5.2, 5.1, 5.1], "r²SCAN+rVV10": [-1.11, 0.0, 5.2, 5.1, 5.1], "optB88-vdW": [-0.93, 0.0, 5.2, 5.1, 5.1], "RPBE": [-0.27, 0.0, 4.2, 3.9, 3.8]}, {"step": "CH3OH* → CH3O* + H*", "times": "5/4", "rev-vdW-DF2": [-0.77, 0.55, 8.5, 9.2, 9.7], "r²SCAN+rVV10": [-0.87, 0.63, 7.7, 8.6, 9.2], "optB88-vdW": [-0.75, 0.57, 8.3, 9.1, 9.6], "RPBE": [-0.69, 0.58, 8.2, 9.0, 9.5], "bonds_at_the_saddle": "O–H 1.39 Å", "log10_prefactor": 14.1}, {"step": "CH3O* → HCHO* + H*", "times": "5/4", "rev-vdW-DF2": [-0.49, 0.43, 9.5, 10.0, 10.4], "r²SCAN+rVV10": [-0.56, 0.4, 9.7, 10.3, 10.6], "optB88-vdW": [-0.39, 0.53, 8.4, 9.2, 9.7], "RPBE": [-0.45, 0.44, 9.3, 9.9, 10.3], "bonds_at_the_saddle": "C–H 1.51 Å", "log10_prefactor": 13.8}, {"step": "HCHO* → HCO* + H*", "times": "5/4", "rev-vdW-DF2": [-0.66, 0.16, 12.1, 12.3, 12.4], "r²SCAN+rVV10": [-0.77, 0.1, 12.9, 12.9, 12.9], "optB88-vdW": [-0.62, 0.21, 11.6, 11.8, 12.0], "RPBE": [-0.64, 0.2, 11.8, 12.0, 12.1], "bonds_at_the_saddle": "C–H 1.37 Å", "log10_prefactor": 13.7}, {"step": "HCO* → CO* + H*", "times": "5/4", "rev-vdW-DF2": [-1.12, 0.52, 8.8, 9.7, 10.4], "r²SCAN+rVV10": [-1.26, 0.57, 8.3, 9.3, 10.0], "optB88-vdW": [-1.09, 0.52, 8.8, 9.7, 10.4], "RPBE": [-1.25, 0.43, 9.7, 10.5, 11.0], "bonds_at_the_saddle": "C–H 1.15 Å", "log10_prefactor": 14.3}, {"step": "C2* + H* → CHC*", "times": "5/4", "values": "as above"}, {"step": "CHC* + H* → CH2C*", "times": "5/4", "values": "as above"}, {"step": "CH2C* + H* → CH2CH*", "times": "5/4", "values": "as above"}, {"step": "CH2CH* + H* → C2H4*", "times": "5/4", "values": "as above"}, {"step": "C2H4* → C2H4(g)", "times": "5/4", "values": "as above"}, {"step": "CO* → CO(g)", "times": "5/4", "values": "as above"}]}]}, "competing_reactions": {"fastest_steps_of_each_reactant_and_ligand": {"Ir(acac)3*": [{"step": "Ir(acac)3* → Ir(CH3C(O)CC(CH3)O)(acac)2* + H*", "values": "as above"}, {"step": "Ir(acac)3* → Ir(acac)2* + acac*", "note": "Its top is the highest of several saddles.", "rev-vdW-DF2": [-3.38, 1.22, 1.1, 3.3, 4.9], "r²SCAN+rVV10": [-3.73, 1.22, 1.1, 3.3, 4.9], "optB88-vdW": [-3.03, 1.21, 1.3, 3.4, 4.9], "RPBE": [-2.54, 1.51, -2.0, 0.7, 2.7], "bonds_at_the_saddle": "Ir–O 2.03 Å", "log10_prefactor": 14.0}, {"step": "Ir(acac)3* + H* → Ir(acac)2* + Hacac*", "note": "Its top isn't a converged saddle, but is held where a learned potential's was.", "rev-vdW-DF2": [-2.79, 2.12, -7.9, -4.0, -1.3], "r²SCAN+rVV10": [-3.06, 2.26, -9.3, -5.2, -2.3], "optB88-vdW": [-2.45, 2.12, -7.8, -3.9, -1.2], "RPBE": [-1.86, 2.52, -12.1, -7.5, -4.3], "log10_prefactor": 14.7}, {"step": "Ir(acac)3* → Ir(acac)3(g)", "rev-vdW-DF2": [3.22, 3.22, -12.7, -6.7, -2.6], "r²SCAN+rVV10": [3.99, 3.99, -20.8, -13.5, -8.3], "optB88-vdW": [3.32, 3.32, -13.8, -7.6, -3.3], "RPBE": [0.34, 0.34, 13.0, 13.1, 13.1], "log10_prefactor": 21.6}], "CH3OH*": [{"step": "CH3OH* → CH2OH* + H*", "rev-vdW-DF2": [-0.79, 0.46, 8.7, 9.3, 9.8], "r²SCAN+rVV10": [-0.92, 0.39, 9.4, 9.9, 10.3], "optB88-vdW": [-0.69, 0.56, 7.7, 8.5, 9.1], "RPBE": [-0.65, 0.56, 7.6, 8.4, 9.0], "bonds_at_the_saddle": "C–H 1.39 Å", "log10_prefactor": 13.4}, {"step": "CH3OH* → CH3O* + H*", "values": "as above"}, {"step": "CH3OH* → CH3OH(g)", "rev-vdW-DF2": [0.92, 0.92, 7.0, 8.6, 9.6], "r²SCAN+rVV10": [1.11, 1.11, 5.0, 6.8, 8.1], "optB88-vdW": [0.93, 0.93, 6.9, 8.4, 9.5], "RPBE": [0.27, 0.27, 13.0, 13.1, 13.1], "log10_prefactor": 16.6}], "acac*": [{"step": "acac* → CH3C(O)CC(CH3)O* + H*", "rev-vdW-DF2": [-0.38, 0.55, 8.3, 9.2, 9.8], "r²SCAN+rVV10": [-0.44, 0.57, 8.1, 9.0, 9.7], "optB88-vdW": [-0.37, 0.57, 8.2, 9.1, 9.7], "RPBE": [-0.48, 0.51, 8.8, 9.6, 10.1], "bonds_at_the_saddle": "C–H 1.49 Å", "log10_prefactor": 14.1}, {"step": "acac* + CH3OH* → Hacac* + CH3O*", "rev-vdW-DF2": [-0.17, 0.59, 7.1, 8.0, 8.6], "r²SCAN+rVV10": [-0.21, 0.65, 6.4, 7.4, 8.1], "optB88-vdW": [-0.17, 0.58, 7.2, 8.1, 8.7], "RPBE": [-0.01, 0.67, 6.3, 7.3, 8.0], "bonds_at_the_saddle": "O–H 1.47 Å, O–H 1.10 Å", "log10_prefactor": 13.2}, {"step": "acac* → CH3C(CH)O* + CH3CO*", "values": "as above"}]}, "the_precursor_alone": {"about": "One dose and purge of the precursor on the clean face at 400 °C, in rev-vdW-DF2's simulation.", "gases_given_off_less_taken_up_per_nm2": {"H2(g)": 8.7, "CO(g)": 5.0, "Ir(acac)3(g)": -0.83}, "left_on_each_nm2": {"C2*": 3.7}, "one_of_its_routes": "Ir(acac)3(g) → Ir(s) + 6 CO(g) + 21/2 H2(g) + 9/2 C2*", "steps": [{"step": "Ir(acac)3(g) → Ir(acac)3*", "values": "as above"}, {"step": "Ir(acac)3* → Ir(CH3C(O)CC(CH3)O)(acac)2* + H*", "values": "as above"}, {"step": "Ir(CH3C(O)CC(CH3)O)(acac)2* → Ir(acac)2* + CH3C(O)CC(CH3)O*", "values": "as above"}, {"step": "Ir(acac)2* → Ir(acac)* + acac*", "values": "as above"}, {"step": "Ir(acac)* → Ir(CH3C(O)CC(CH3)O)* + H*", "rev-vdW-DF2": [-0.35, 0.76, 6.5, 7.7, 8.6], "r²SCAN+rVV10": [-0.42, 0.81, 5.9, 7.3, 8.2], "optB88-vdW": [-0.22, 0.8, 6.1, 7.4, 8.3], "RPBE": [-0.04, 0.56, 8.6, 9.5, 10.1], "bonds_at_the_saddle": "C–H 1.51 Å", "log10_prefactor": 14.4}, {"step": "Ir(CH3C(O)CC(CH3)O)* → Ir* + CH3C(O)CC(CH3)O*", "note": "Its lowest proposed path only rose, with no saddle, so the barrier is a lower bound for that path.", "rev-vdW-DF2": [-0.19, 0.52, 6.5, 7.5, 8.3], "r²SCAN+rVV10": [-0.13, 0.63, 5.4, 6.6, 7.5], "optB88-vdW": [-0.3, 0.39, 7.9, 8.7, 9.3], "RPBE": [-0.65, 0.05, 11.5, 11.7, 11.8], "log10_prefactor": 12.2}, {"step": "acac* → CH3C(O)CC(CH3)O* + H*", "values": "as above"}, {"step": "CH3C(O)CC(CH3)O* → CH3C(O)CC(CH2)O* + H*", "times": "3", "values": "as above"}, {"step": "CH3C(O)CC(CH2)O* → CH3C(O)CC(CH)O* + H*", "times": "3", "values": "as above"}, {"step": "CH3C(O)CC(CH)O* → CH2C(O)CC(CH)O* + H*", "times": "3", "values": "as above"}, {"step": "CH2C(O)CC(CH)O* → CH2C(O)CCO* + CH*", "times": "3", "values": "as above"}, {"step": "CH2C(O)CCO* → CHC(O)CCO* + H*", "times": "3", "values": "as above"}, {"step": "CHC(O)CCO* → CHC(C)O* + CO*", "times": "3", "values": "as above"}, {"step": "CHC(C)O* → CCO* + CH*", "times": "3", "values": "as above"}, {"step": "CCO* → CO* + C*", "times": "3", "values": "as above"}, {"step": "CO* → CO(g)", "times": "6", "values": "as above"}, {"step": "CH* → C* + H*", "times": "3/2", "values": "as above"}, {"step": "CH* + C* → CHC*", "times": "9/2", "rev-vdW-DF2": [-0.23, 1.12, 1.4, 3.5, 4.9], "r²SCAN+rVV10": [-0.16, 1.18, 0.8, 3.0, 4.5], "optB88-vdW": [-0.19, 1.12, 1.4, 3.4, 4.9], "RPBE": [-0.15, 1.17, 0.9, 3.0, 4.5], "bonds_at_the_saddle": "C–C 2.28 Å", "log10_prefactor": 13.3}, {"step": "CHC* → C2* + H*", "times": "9/2", "rev-vdW-DF2": [0.2, 1.07, 3.0, 4.9, 6.1], "r²SCAN+rVV10": [0.09, 1.04, 3.3, 5.1, 6.3], "optB88-vdW": [0.26, 1.13, 2.4, 4.3, 5.7], "RPBE": [0.26, 1.14, 2.4, 4.3, 5.6], "bonds_at_the_saddle": "C–H 1.53 Å", "log10_prefactor": 14.3}, {"step": "2 H* → H2*, with no saddle by assumption", "times": "21/2", "note": "Many starts of H2* fell apart as they relaxed on the learned potential PET-MAD, so the simulation lets it split and rejoin with no saddle, beside any path that has one. DFT didn't test that.", "reaction_energy_eV": {"rev-vdW-DF2": 1.48, "r²SCAN+rVV10": 1.76, "optB88-vdW": 1.35, "RPBE": 1.31}}, {"step": "H2* → H2(g)", "times": "21/2", "rev-vdW-DF2": [0.06, 0.06, 11.6, 11.6, 11.5], "r²SCAN+rVV10": [0.07, 0.07, 11.5, 11.5, 11.4], "optB88-vdW": [0.07, 0.07, 11.4, 11.4, 11.4], "RPBE": [-0.02, 0.0, 12.4, 12.2, 12.1], "log10_prefactor": 12.1}, {"step": "Ir* → Ir(s)", "values": "as above"}]}, "by_thermodynamics": {"about": "Each reactant's most favourable overall reaction by itself or with the film, whatever its rate, among the calculated solids and this network's gases, by rev-vdW-DF2's free energy at 300 °C.", "Ir(acac)3": {"reaction": "Ir(acac)3(g) → Ir(s) + 27/4 C(s) + 3 CO2(g) + 21/4 CH4(g)", "electronic energy, and free energy at 200, 300 and 400 °C with each gas at 1 bar, in eV": {"rev-vdW-DF2": [-4.68, -9.81, -10.78, -11.72], "r²SCAN+rVV10": [-4.52, -9.65, -10.61, -11.55], "optB88-vdW": [-4.56, -9.69, -10.65, -11.59], "RPBE": [-5.51, -10.64, -11.61, -12.55]}, "agreement": "The functionals agree on the sign at 300 °C, where they differ by up to 1.00 eV, or 9% of its mean size."}, "CH3OH": {"reaction": "CH3OH(g) → 1/4 CO2(g) + 3/4 CH4(g) + 1/2 H2O(g)", "electronic energy, and free energy at 200, 300 and 400 °C with each gas at 1 bar, in eV": {"rev-vdW-DF2": [-0.68, -0.99, -1.04, -1.09], "r²SCAN+rVV10": [-0.7, -1.01, -1.06, -1.11], "optB88-vdW": [-0.68, -0.99, -1.04, -1.1], "RPBE": [-0.78, -1.09, -1.15, -1.2]}, "agreement": "The functionals agree on the sign at 300 °C, where they differ by up to 0.11 eV, or 10% of its mean size."}}, "decomposition_in_the_gas": {"method": "Single points in Gaussian bases in our DFT code, on PBE0-D3(BJ) structures, for the single steps that a search with the learned potential OrbMol-v2 found likeliest. Saddles have transition-state theory's rates, and bonds that break without one a ceiling, from rejoining at every collision. The rates are for 10 Pa of the vapour in 100 Pa of N2, and are forward ones alone, so less is lost where the products rejoin. Surfaces, chains and routes of several steps aren't counted, and can be far faster. Against 5 measured rates of silanes' and aluminium alkyls' eliminations at high pressure, the rates were off by a mean factor of 18.1 in ωB97M-V, 19.8 in PBE0-D3(BJ) and 86.0 in r²SCAN-D4. As free-energy barriers, in ωB97M-V, 8 differences between them of over 0.2 eV (0.68 on average) were 29% off, and 100% had the right sign. So ωB97M-V missed our pass mark (tenfold, with differences under 50% off and 85% right in sign). No transition metal's rate was checked, nor the slowing at low pressure. These rates aren't in the simulation.", "Ir(acac)3": {"fastest_at_400_°C": "Ir(acac)3 → Ir(acac)2 + acac", "log10 of a ceiling on the calculated channels' forward rate per second at 200, 300 and 400 °C": {"ωB97M-V": [-12.3, -6.2, -2.0], "PBE0-D3(BJ)": [-11.5, -5.6, -1.4], "r²SCAN-D4": [-12.6, -6.5, -2.2], "ωB97M(2)": [-14.3, -7.9, -3.4]}}, "CH3OH": {"fastest_at_400_°C": "CH3OH → CH3 + OH", "log10 of a ceiling on the calculated channels' forward rate per second at 200, 300 and 400 °C": {"ωB97M-V": [-27.2, -20.1, -15.0], "PBE0-D3(BJ)": [-26.3, -19.3, -14.4], "r²SCAN-D4": [-24.5, -17.9, -13.2], "ωB97M(2)": [-27.5, -20.3, -15.2], "CCSD(T)": [-26.8, -19.7, -14.8]}}}}, "simulated_growth": {"about": "Simulated every 25 °C. Growth is the metal's atoms a nm² in the last cycle, and counts from 0.15. It's unlimited, as in chemical vapour deposition, if it's over 30 or if a dose of the precursor by itself still deposits over a quarter as much after 200 to 1,900 s of it, on the shared steps, which lack any traps or routes that this cycle's add. That deposit may then still be changing, by tenfold or more. What one reactant deposits otherwise is named at about that share, and etching is a net loss of the metal. Such rates assume an endless supply of gas. Self-limited growth needn't be saturated, since the cycle may clear the residues that stop a reactant by itself. A window is where growth is self-limited, the metal's share of the deposit is within 9 at.% of the film's, the precursor doesn't go on depositing with its residues, and no foreign solid is named. One is named only if it's favoured at the end of every dose (in unlimited growth, of the precursor's), among the elements and the incomplete set of compounds, nearly all binary, that were calculated. The face also has to hold over one atom a nm² of each of its foreign elements, even if only in whole ligands, so a solid may be favoured within a window too. Of several, the one that gains most for each of its atoms is named, though another may be more stable. All four functionals put every checked deposition from a halide, a carbonyl or RuO4 too far uphill, by about half of its enthalpy's mean size, so a lack of growth, or etching, may be false even where they agree.", "doubt": "In the model all sites are alike, and each fragment and top has the best place that was found, so on this face every site can act as the step's edge, and the terraces have no paths of their own. The precursor's carbon has no sink in the model's main runs, so any that stays shuts the face, and limits the growth by assumption. A lack of deposition by the precursor alone, or a window's upper end, is therefore no sign that it's stable. In the other limit, if its carbon can also become graphite with no barrier, which may be too easy, the precursor alone first goes on depositing at 250 °C in rev-vdW-DF2. Only bare C atoms and chains become graphite, so any other fragments can jam the face, and delay that by over 100 K.", "rev-vdW-DF2": {"outcomes": {"50 to 650 °C": "no growth of Ir, with solid C favoured"}, "°C": [100, 150, 200, 250, 300, 350, 400], "Ir in a cycle": [0, 0, 0, 0, 0, 0, 0], "Ir from the precursor alone, with no sink for its carbon": [0, 0, 0, 0, 0, 0, 0], "Ir from the precursor alone, if its residues can form solids, and its carbon graphite, with no barrier": [0, 0, 0.024, 0.55, 4.5, 26, 120], "C left in broken ligands by its first dose": [14, 14, 12, 8.1, 7.8, 7.7, 7.5], "at_400_°C_where_the_cycles_give_no_growth": {"left_on_each_nm2": {"C2*": 4.4}, "most_limiting_step": "The face is still slowly filling with C, of which the doses remove less than they bring."}}, "r²SCAN+rVV10": {"outcomes": {"50 to 650 °C": "no growth of Ir, with solid C favoured"}, "°C": [100, 150, 200, 250, 300, 350, 400], "Ir in a cycle": [0, 0, 0, 0, 0, 0, 0], "Ir from the precursor alone, with no sink for its carbon": [0, 0, 0, 0, 0, 0, 0], "Ir from the precursor alone, if its residues can form solids, and its carbon graphite, with no barrier": [0, 0, 0.011, 0.15, 1.6, 13, 79], "C left in broken ligands by its first dose": [12, 14, 14, 12, 9.7, 11, 11], "at_400_°C_where_the_cycles_give_no_growth": {"left_on_each_nm2": {"C2*": 5.5, "H*": 0.063}, "most_limiting_step": "CH3OH* → CH2OH* + H*, in the dose and purge of CH3OH. Its barrier on the bare face is 0.39 eV. Made ten times faster both ways, it raises the growth a few cycles later from 0.00015 to 0.01, the most of 39 tried that pile up no residue. Over the last 20 of 200 more cycles the mean growth is 0.01 with that haste, and 0.00015 without."}}, "optB88-vdW": {"outcomes": {"50 to 650 °C": "no growth of Ir, with solid C favoured"}, "°C": [100, 150, 200, 250, 300, 350, 400], "Ir in a cycle": [0, 0, 0, 0, 0, 0, 0], "Ir from the precursor alone, with no sink for its carbon": [0, 0, 0, 0, 0, 0, 0], "Ir from the precursor alone, if its residues can form solids, and its carbon graphite, with no barrier": [0, 0.0056, 0.042, 0.84, 7.5, 50, 230], "C left in broken ligands by its first dose": [14, 14, 12, 8.3, 8.0, 7.7, 7.4], "at_400_°C_where_the_cycles_give_no_growth": {"left_on_each_nm2": {"C2*": 4.5}, "most_limiting_step": "The face is still slowly filling with C, of which the doses remove less than they bring."}}, "RPBE": {"outcomes": {"50 °C": "no growth of Ir", "75 to 300 °C": "no growth of Ir, with solid C favoured", "325 to 650 °C": "no growth of Ir"}, "°C": [100, 150, 200, 250, 300, 350, 400], "Ir in a cycle": [0, 0, 0, 0, 0, 0, 0], "Ir from the precursor alone, with no sink for its carbon": [0, 0, 0, 0, 0, 0, 0], "Ir from the precursor alone, if its residues can form solids, and its carbon graphite, with no barrier": [0, 0, 0, 0, 0, 0, 0], "C left in broken ligands by its first dose": [0, 0, 0, 0, 0, 0, 0], "at_400_°C_where_the_cycles_give_no_growth": {"left_on_each_nm2": {"C*": 0.16}}}, "rev-vdW-DF2, if every adsorbate crowds every other": {"50 to 650 °C": "no growth of Ir, with solid C favoured"}}, "one_simulated_cycle": {"about": "Cycle 100 of rev-vdW-DF2's simulation at 400 °C, on each nm². Only the largest amounts are given.", "doses": [{"dose": "Ir(acac)3", "gases_given_off_less_taken_up": {}, "left_after_its_purge": {"C2*": 4.4}}, {"dose": "CH3OH", "gases_given_off_less_taken_up": {"H2(g)": 15, "CH3OH(g)": -7.7, "CO(g)": 7.3, "HCHO(g)": 0.39}, "left_after_its_purge": {"C2*": 4.4}}]}, "simulated_window_up_to_400_°C": {"rev-vdW-DF2": "none", "r²SCAN+rVV10": "none", "optB88-vdW": "none", "RPBE": "none", "agreement": "No functional has one.", "rev-vdW-DF2, if every adsorbate crowds every other": "none"}}